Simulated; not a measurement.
{"formula": "CmFePO", "space_group": "P4/nmm", "property": "relaxed structure and formation energy", "method": {"name": "r²SCAN", "program": "dft", "known_error": "On compounds of Pa to Cm in our tests, with or without rVV10, it missed over 50 measured formation enthalpies by 0.07 to 0.08 eV per atom and 147 volumes by 2.2% on average."}, "notes": ["DFT took every step of the relaxation. No distortion of lower symmetry was looked for, except any that an order of spins or orbitals brings, so the crystal may be unstable against one.", "The values with spin–orbit coupling rest on a further run, with no atom moved and the spins started along c. All the others leave it out. With Pa to Cm we haven't tested the coupling's effect on the formation energy against measurement, and it can differ much between functionals and between programs.", "The hull is built from a list of measured and predicted phases of these elements, in the same method. Most of those were relaxed by a learned potential and then loosely by DFT, which in a few left the potential's cell as it was.", "In our tests the cohesive energies of 22 transition metals missed by 0.4 eV per atom on average, and a compound carries its elements' errors in proportion.", "In our tests the cohesive energies of Th to Cm missed by up to 1 eV per atom.", "The density takes Cm's mass number as 247.", "Our list of phases has no other structure of this formula, so none was compared.", "Nearly all the compounds of Cm from which the hull is built are copies of like elements' compounds, so a missing competing phase is likelier than usual.", "Curium has no stable isotope, so this crystal is radioactive.", "In square sheets of Fe in tetrahedra, r²SCAN gives moments that are too large, and often a gap. Real crystals with such sheets are mostly metals, with smaller moments or, as in FeSe and LiFeAs, no magnetic order.", "r²SCAN can give a metal moments that are too large, or that the real one lacks, and can choose the wrong order."], "caution": "Some of these results are doubtful; see the notes after them.", "values": {"formation_energy_eV_per_atom": -1.957, "energy_above_hull_meV_per_atom": 0, "cohesive_energy_eV_per_atom": 5.63, "band_gap_eV": 0.0, "states_at_fermi_level_per_eV_per_atom": 0.03, "unenhanced_sommerfeld_coefficient_mJ_per_K2_per_mol_of_atoms": 0.08, "density_g_per_cm3": 9.18, "volume_Å3_per_atom": 15.83, "magnetic_order": "antiferromagnetic", "kind_of_order_is_decided_in_this_method": false, "net_moment_μB_per_formula_unit": 0.0, "formation_energy_with_spin_orbit_eV_per_atom": -1.945, "band_gap_with_spin_orbit_eV": 0.0, "states_at_fermi_level_with_spin_orbit_per_eV_per_atom": 0.03, "dimensions_of_bonding": 3, "is_polar": false, "nearest_neighbours_Å": {"Cm–O": 2.3, "Fe–P": 2.31}, "neighbours": {"Cm": "4 O at 2.30 Å and 4 P at 3.25 Å [CmO₄P₄ square antiprism]", "Fe": "4 P at 2.31 Å and 4 Fe at 2.75 Å [FeP₄ tetrahedron, angles 107 to 115°]", "P": "4 Fe at 2.31 Å and 4 Cm at 3.25 Å", "O": "4 Cm at 2.30 Å"}, "shortest_distances_of_other_pairs_Å": {"Cm–Fe": 3.54, "Cm–Cm": 3.68}, "lowest_mixture_of_other_formulas": [{"formula": "Cm2O3", "space_group": "Ia-3", "share_of_atoms": 0.417, "formation_energy_eV_per_atom": -3.499, "structure_is_by_analogy": true}, {"formula": "FeP", "space_group": "Pnma", "share_of_atoms": 0.25, "formation_energy_eV_per_atom": -0.45, "structure_is_from": "the Materials Project"}, {"formula": "CmP", "space_group": "Fm-3m", "share_of_atoms": 0.167, "formation_energy_eV_per_atom": -1.671, "structure_is_by_analogy": true}, {"formula": "Fe3P", "space_group": "I-4", "share_of_atoms": 0.167, "formation_energy_eV_per_atom": -0.264, "structure_is_from": "the Materials Project"}], "energy_above_that_mixture_meV_per_atom": -64}, "structure": {"origin_choice": 2, "cell": {"a": 3.892, "c": 8.359}, "sites": [["Cm", "2c", 0.25, 0.25, 0.3536], ["Fe", "2a", 0.75, 0.25, 0], ["P", "2c", 0.25, 0.25, 0.8522], ["O", "2b", 0.75, 0.25, 0.5]], "relaxed_in": "r²SCAN", "before_relaxation": {"source": "a guess, made by putting other elements into another crystal's structure, with its cell estimated from like compounds, by learned potentials and a fit to DFT's volumes", "space_group": "P4/nmm", "origin_choice": 2, "cell": {"a": 3.979, "c": 9}, "sites": [["Cm", "2c", 0.25, 0.25, 0.3618], ["Fe", "2a", 0.75, 0.25, 0], ["P", "2c", 0.25, 0.25, 0.8418], ["O", "2b", 0.75, 0.25, 0.5]]}}, "notes_on_the_results": {"notes": ["The states at the Fermi level are averaged over about 0.1 eV. Its bands overlap so little that this average may be what gives it most of them, so they and the Sommerfeld coefficient are only rough.", "Through its 4 P and 4 O, Cm shares faces with 4 Cm, edges with 4 Cm and 4 Fe, and corners with 4 Cm and 8 Fe. Through its 4 P, Fe shares edges with 4 Cm and 4 Fe, and corners with 8 Cm and 4 Fe (Fe–P–Fe 115°).", "The formation energy is relative to antiferromagnetic distorted double hcp Cm, ferromagnetic bcc Fe, black P (measured enthalpies usually start from red P or else from white P, which lies higher) and O₂ molecules.", "The relaxed crystal is itself among the listed phases, one built by analogy with a form of SmFePO.", "In its magnetic order, a distortion strains the crystal by up to 1.0% and shifts atoms by up to 0.01 Å, which is averaged out in the structure that is given.", "Any gap is under 0.05 eV, as the valence and conduction bands touch or nearly do.", "With spin–orbit coupling any gap is at most 0.02 eV.", "Its orders lie further apart than couplings of spins could put them, mostly by their fillings of the 5f orbitals, so the order is in doubt."]}, "run_times": {"relaxation_and_ground_state": ["r²SCAN single point, 17 runs (8 atoms, spin-polarised): from 14 s (64 k-points) to 2.0 min (294 k-points, light settings) on 4 vCPUs (Intel Xeon), summing to 16 min.", "r²SCAN single point, 15 runs (16 atoms, spin-polarised, light settings): from 10 s to 64 s (both of those: 192 k-points) on 16 vCPUs, summing to 5.7 min.", "r²SCAN relaxation, 5 runs (spin-polarised): from 30 s (16 atoms, 150 k-points, 2 steps) to 2.6 min (8 atoms, 648 k-points, 11 steps) on 16 vCPUs, summing to 8.2 min.", "r²SCAN single point with band energies, 3 runs (16 atoms, 150 k-points, spin-polarised): from 23 s (bands at 30 k-points) to 54 s (bands at 20 k-points) on 16 vCPUs, summing to 2.1 min.", "r²SCAN single point with density of states (16 atoms, 72 k-points, 576-point k-mesh for the density of states, spin-polarised): 68 s on 16 vCPUs (Intel Xeon).", "r²SCAN+SOC single point with density of states (16 atoms, 72 k-points, 576-point k-mesh for the density of states): 6.3 min on 16 vCPUs (AMD EPYC).", "r²SCAN+SOC single point with band energies (16 atoms, 72 k-points, bands at 14 k-points): 2.1 min on 16 vCPUs (AMD EPYC).", "Together these used 7.9 vCPU-hours."]}}